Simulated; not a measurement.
{"formula": "BaYSi4N7", "space_group": "P6_3mc", "property": "Raman spectrum", "method": {"name": "harmonic modes at Γ, from force constants, Born charges and Raman tensors by perturbation theory in r²SCAN, with Placzek's formula for a powder's areas at 532 nm and 300 K, off resonance", "program": "The DFT code, with our own scripts for the modes, their symmetries and their areas", "known_error": "In our tests on 40 insulators, half of 110 measured Raman lines were met within 1.4%, and nine in ten within 7%; the line of largest area was the one that is measured strongest in 8 of 10 crystals (whose spectra we took from memory), and no efficiency was set against a measured one."}, "notes": ["Strongest means of largest area. Widths aren't calculated, and a narrow line may stand taller.", "Only a few kinds of bond are examined in naming a mode's motion, so it may also stretch others.", "Stability away from Γ wasn't calculated.", "The remaining notes are on the crystal's structure and ground state.", "The gap in r²SCAN is typically 20 to 30% too narrow, by our tests."], "values": {"lines_allowed_by_symmetry": 34, "strongest_line_cm-1": 795, "strongest_line_percent_of_area": 26, "strongest_line_efficiency_1e-9_per_cm_per_sr": 49, "total_efficiency_1e-9_per_cm_per_sr": 190, "lines": [{"frequency_cm-1": 102, "symmetry": "E2", "area_percent_of_strongest": 11, "kinetic_energy_and_motion": "Ba 90%"}, {"frequency_cm-1": 135, "symmetry": "E1", "area_percent_of_strongest": 5, "kinetic_energy_and_motion": "Ba 68%"}, {"frequency_cm-1": 141, "symmetry": "A1", "area_percent_of_strongest": 5, "kinetic_energy_and_motion": "Ba 68%"}, {"frequency_cm-1": 152, "symmetry": "E2", "area_percent_of_strongest": "<1", "kinetic_energy_and_motion": "Y 62%, N 18%, Si 16%"}, {"frequency_cm-1": 191, "symmetry": "E2", "area_percent_of_strongest": 16, "kinetic_energy_and_motion": "Si 48%, N 33%"}, {"frequency_cm-1": 203, "symmetry": "E1", "area_percent_of_strongest": 6, "kinetic_energy_and_motion": "Y 57%, Si 22%, N 20%"}, {"frequency_cm-1": 233, "symmetry": "A1", "area_percent_of_strongest": 3, "kinetic_energy_and_motion": "Y 68%, Si 18%"}, {"frequency_cm-1": 260, "symmetry": "E1", "area_percent_of_strongest": 14, "kinetic_energy_and_motion": "N 82%"}, {"frequency_cm-1": 280, "symmetry": "E2", "area_percent_of_strongest": 7, "kinetic_energy_and_motion": "N 76%, Si 17%"}, {"frequency_cm-1": 294, "symmetry": "E2", "area_percent_of_strongest": 7, "kinetic_energy_and_motion": "Si 65%, N 32%"}, {"frequency_cm-1": 326, "symmetry": "E1", "area_percent_of_strongest": "<1", "kinetic_energy_and_motion": "Si 80%, N 20%"}, {"frequency_cm-1": 397, "symmetry": "E2", "area_percent_of_strongest": "<1", "kinetic_energy_and_motion": "N 51%, Si 47%"}, {"frequency_cm-1": 405, "symmetry": "E1", "area_percent_of_strongest": 2, "kinetic_energy_and_motion": "N 65%, Si 33%"}, {"frequency_cm-1": 438, "symmetry": "E2", "area_percent_of_strongest": 27, "kinetic_energy_and_motion": "N 66%, Si 31%"}, {"frequency_cm-1": 442, "symmetry": "E1", "area_percent_of_strongest": 27, "kinetic_energy_and_motion": "N 58%, Si 42%"}, {"frequency_cm-1": 444, "symmetry": "A1", "area_percent_of_strongest": 4, "kinetic_energy_and_motion": "N 65%, Si 35%"}, {"frequency_cm-1": 492, "symmetry": "E1", "area_percent_of_strongest": 15, "kinetic_energy_and_motion": "N 70%, Si 28%"}, {"frequency_cm-1": 517, "symmetry": "E2", "area_percent_of_strongest": 1, "kinetic_energy_and_motion": "N 83%, Si 16%"}, {"frequency_cm-1": 531, "symmetry": "E2", "area_percent_of_strongest": 10, "kinetic_energy_and_motion": "N 74%, Si 25%"}, {"frequency_cm-1": 559, "symmetry": "A1", "area_percent_of_strongest": 46, "kinetic_energy_and_motion": "Si 74%, N 25%"}, {"frequency_cm-1": 565, "symmetry": "E1", "area_percent_of_strongest": 9, "kinetic_energy_and_motion": "N 78%, Si 21%"}, {"frequency_cm-1": 585, "symmetry": "A1", "area_percent_of_strongest": 6, "kinetic_energy_and_motion": "Si 66%, N 33%; stretches Si–N"}, {"frequency_cm-1": 665, "symmetry": "A1", "area_percent_of_strongest": 12, "kinetic_energy_and_motion": "N 76%, Si 24%; stretches Si–N"}, {"frequency_cm-1": 734, "symmetry": "E1", "area_percent_of_strongest": 30, "kinetic_energy_and_motion": "N 71%, Si 29%; stretches Si–N"}, {"frequency_cm-1": 745, "symmetry": "E2", "area_percent_of_strongest": "<1", "kinetic_energy_and_motion": "N 61%, Si 39%; stretches Si–N"}, {"frequency_cm-1": 780, "symmetry": "A1", "area_percent_of_strongest": 6, "kinetic_energy_and_motion": "N 73%, Si 27%; stretches Si–N"}, {"frequency_cm-1": 787, "symmetry": "E1", "area_percent_of_strongest": 2, "kinetic_energy_and_motion": "Si 52%, N 48%; stretches Si–N"}, {"frequency_cm-1": 795, "symmetry": "A1", "area_percent_of_strongest": 100, "kinetic_energy_and_motion": "N 96%"}, {"frequency_cm-1": 798, "symmetry": "E2", "area_percent_of_strongest": 9, "kinetic_energy_and_motion": "Si 51%, N 49%; stretches Si–N"}, {"frequency_cm-1": 884, "symmetry": "E2", "area_percent_of_strongest": "<1", "kinetic_energy_and_motion": "N 77%, Si 23%; stretches Si–N"}, {"frequency_cm-1": 897, "symmetry": "E1", "area_percent_of_strongest": "<1", "kinetic_energy_and_motion": "N 79%, Si 21%; stretches Si–N"}, {"frequency_cm-1": 948, "symmetry": "E2", "area_percent_of_strongest": "<1", "kinetic_energy_and_motion": "N 79%, Si 21%; stretches Si–N"}, {"frequency_cm-1": 950, "symmetry": "E1", "area_percent_of_strongest": 1, "kinetic_energy_and_motion": "N 77%, Si 23%; stretches Si–N"}, {"frequency_cm-1": 983, "symmetry": "A1", "area_percent_of_strongest": 6, "kinetic_energy_and_motion": "N 86%; stretches Si–N"}], "optical_modes_by_where_symmetry_allows_them": {"Raman": "13E2", "Raman and infrared": "9A1 + 12E1", "neither Raman nor infrared": "3A2 + 10B1 + 3B2"}, "mean_electronic_permittivity": 4.88}, "structure": {"cell": {"a": 6.058, "c": 9.87}, "sites": [["Ba", "2b", "1/3", "2/3", 0], ["Y", "2b", "1/3", "2/3", 0.3733], ["Si", "2a", 0, 0, 0.4516], ["Si", "6c", 0.1742, 0.8258, 0.6832], ["N", "2a", 0, 0, 0.2605], ["N", "6c", 0.1524, 0.8476, 0.5113], ["N", "6c", 0.4874, 0.5126, 0.7355]], "relaxed_in": "r²SCAN", "starting_structure": "a calculated one from the Materials Project"}, "ground_state": {"method": "r²SCAN", "program": "dft", "energy_above_hull_meV_per_atom": 0, "magnetic_order": "none"}, "notes_on_the_results": {"notes": ["In the vibration at 795 cm⁻¹, with the largest move of an atom taken as 0.1 Å, the first-order changes of length include −0.06 to +0.09 Å for Si–N (1.70 to 1.98 Å long, and changing most at 1.89) and +0.10 Å for Y–N (2.32 to 2.34 Å long).", "For the three strongest lines, the sites with at least 15% of the kinetic energy are: N3 (44%) and N2 (43%) in the A1 line at 795 cm⁻¹; Si2 (41%) and Si1 (33%) in the A1 line at 559 cm⁻¹; N2 (48%), N3 (23%) and Si2 (17%) in the E1 line at 734 cm⁻¹. An element's sites are numbered in the structure's order.", "Polar modes are given at their transverse frequencies, with only the Raman area that is scattered within about 15 cm⁻¹ of those. Their longitudinal and oblique waves scatter at other frequencies, up to 1055 cm⁻¹, and are left out of the lines, the total and the shares."]}, "run_times": {"this_property": ["r²SCAN DFPT Γ-point phonons, permittivity and Born charges with their ground state (26 atoms, 48 k-points, further k-points of its own for the field's response): 60 s on 16 vCPUs (AMD EPYC).", "r²SCAN DFPT Raman tensors and χ⁽²⁾ with their ground state (26 atoms, 18 k-points, 144-point k-mesh for the density and further k-points of its own for the field's response): 87 s on 16 vCPUs (Intel Xeon).", "Together these used 39 vCPU-minutes."]}}